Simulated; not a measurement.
{"formula": "Pd2Zn6Al", "space_group": "C2/m", "property": "relaxed structure and formation energy", "method": {"name": "r²SCAN", "program": "dft", "known_error": "On alloys and other crystals with few anions or none in our tests, it missed measured formation enthalpies by 0.05 eV per atom and volumes by 1.5% on average. Its competing phases and elements may have used any of our builds. Put on one zero, their energies agreed within 0.13 meV per atom in nine of ten, but about one magnetic run in fifty ended in another state."}, "notes": ["A learned potential took the relaxation's first steps, and DFT finished it. No distortion of lower symmetry was looked for, except any that an order of spins or orbitals brings, so the crystal may be unstable against one.", "The hull is built from a list of measured and predicted phases of these elements, in the same method. Most of those were relaxed by a learned potential and then loosely by DFT, which in a few left the potential's cell as it was.", "In our tests the cohesive energies of 22 transition metals missed by 0.4 eV per atom on average, and a compound carries its elements' errors in proportion.", "The states at the Fermi level are averaged over about 0.1 eV.", "A label such as Zn1 counts that element's sites, in the structure's order.", "The formation energy is relative to fcc Pd (ferromagnetic in r²SCAN, unlike the real metal; the moments lower that metal by about 10 meV per Pd atom), hcp Zn and fcc Al.", "Our list of phases has no other structure of this formula, so none was compared."], "structure": {"cell": {"a": 12.61, "b": 2.79, "c": 8.993, "beta": 124.32}, "sites": [["Pd", "4i", 0.3467, 0, 0.7176], ["Zn", "4i", 0.0437, 0, 0.7409], ["Zn", "4i", 0.2401, 0, 0.1111], ["Zn", "4i", 0.3762, 0, 0.4525], ["Al", "2a", 0, 0, 0]], "relaxed_in": "r²SCAN", "before_relaxation": {"source": "a calculated one from the Alexandria database", "space_group": "C2/m", "cell": {"a": 12.827, "b": 2.796, "c": 9.164, "beta": 124.12}, "sites": [["Pd", "4i", 0.3486, 0, 0.7216], ["Zn", "4i", 0.0433, 0, 0.741], ["Zn", "4i", 0.24, 0, 0.1114], ["Zn", "4i", 0.3746, 0, 0.4529], ["Al", "2a", 0, 0, 0]]}}, "values": {"formation_energy_eV_per_atom": -0.284, "energy_above_hull_meV_per_atom": 112, "cohesive_energy_eV_per_atom": 2.58, "band_gap_eV": 0.0, "states_at_fermi_level_per_eV_per_atom": 0.29, "unenhanced_sommerfeld_coefficient_mJ_per_K2_per_mol_of_atoms": 0.68, "density_g_per_cm3": 8.03, "volume_Å3_per_atom": 14.52, "magnetic_order": "none", "dimensions_of_bonding": 3, "is_polar": false, "nearest_neighbours_Å": {"Zn–Zn": 2.54, "Pd–Al": 2.57}, "neighbours": {"Pd": "2 Al at 2.57 Å, 7 Zn at 2.61 to 2.75 Å and 2 Pd at 2.79 Å", "Zn1": "9 Zn at 2.64 to 2.82 Å, 1 Al at 2.68 Å and 2 Pd at 2.75 Å", "Zn2": "8 Zn at 2.54 to 2.81 Å, 1 Al at 2.60 Å and 2 Pd at 2.72 Å", "Zn3": "8 Zn at 2.54 to 2.82 Å and 3 Pd (1 at 2.61 and 2 at 2.71 Å)", "Al": "4 Pd at 2.57 Å, 4 Zn (2 at 2.60 and 2 at 2.68 Å) and 2 Al at 2.79 Å"}, "lowest_mixture_of_other_formulas": [{"formula": "Pd2Zn11", "space_group": "I-43m", "share_of_atoms": 0.788, "formation_energy_eV_per_atom": -0.261, "structure_is_by_analogy": true}, {"formula": "PdAl", "space_group": "P2_13", "share_of_atoms": 0.162, "formation_energy_eV_per_atom": -0.926, "structure_is_from": "the Materials Project"}, {"formula": "Pd2Al3", "space_group": "P-3m1", "share_of_atoms": 0.051, "formation_energy_eV_per_atom": -0.804, "structure_is_from": "the Materials Project"}], "energy_above_that_mixture_meV_per_atom": 112}, "notes_on_the_results": {"notes": ["No lower state came from starting with parallel spins."]}, "run_times": {"relaxation_and_ground_state": ["The learned potential PET-MAD, first guess at the structure, which DFT may not use (9 atoms): 14 s on 4 vCPUs (AMD EPYC).", "r²SCAN single point, 2 runs (9 atoms): 17 s (81 k-points, spin-polarised) and 20 s (300 k-points, light settings) on 4 vCPUs (Intel Xeon).", "r²SCAN single point, 3 runs (9 atoms): from 6 s to 17 s (both of those: 300 k-points, spin-polarised, light settings) on 16 vCPUs, summing to 32 s.", "r²SCAN relaxation, 2 runs (9 atoms, 5 steps): 9 s (300 k-points) and 15 s (756 k-points) on 16 vCPUs (AMD EPYC).", "r²SCAN single point with band energies (9 atoms, 400 k-points, bands at 482 k-points): 8 s on 16 vCPUs (AMD EPYC).", "Together these used 20 vCPU-minutes."]}}